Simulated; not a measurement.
{"property": "adsorption energy", "adsorbate": "Hhfac", "adsorbate_name": "hexafluoroacetylacetone (enol)", "adsorbate_formula": "C5H2F6O2", "surface": "Ir(111), with a quarter layer of O in fcc hollows (2×2)", "series": ["Adsorption of the β-diketones on Ir(111), with a quarter layer of O in fcc hollows (2×2), changing the end groups", "Adsorption of Hhfac on metals with adsorbed O, changing the metal, with its usual cover of O"], "definition": "The energy of the slab with one adsorbate, less those of the relaxed clean slab and the free adsorbate, so that a negative one means binding. It has no zero-point, thermal or spin–orbit term.", "method": "Plane-wave PAW DFT, with a dipole correction and Gaussian smearing of 0.2 eV, extrapolated to none. r²SCAN+rVV10 relaxed the slabs at a cutoff of 570 eV with a shifted 2×2 mesh, and their energies are single points with a shifted 3×3 mesh. rev-vdW-DF2 and vdW-DF2 each relaxed the lowest structure and its references again, with no search of its own (so a looser form may be lower in it) and with the slab scaled to its own lattice, at 510 eV (570 for vdW-DF2). The free adsorbate is in a box, at Γ with 0.01 eV of smearing, relaxed from a conformer that the learned potential OrbMol chose. The DFT code's cutoffs are the middle of a smooth edge, and its single points have its search for lower electronic states. The slab's runs have no spin.", "slab": "The slab was cut from the bulk crystal, with 4 atomic layers. The lowest 2 are held at the bulk's places. Its cell has 64 Ir and 4 O, and one adsorbate on one side, which is 0.98 per nm².", "search": "The learned potential PET-MAD with D3 and another learned potential proposed poses from 240 starts and 48 further moves. DFT took a few steps in 9 trials, and went on to relax 4. The search was for the whole molecule, and didn't look for its reactions, whose products may lie much lower. Starts were put in contact, so a barrier may lie between the gas and a structure here.", "known_errors": "This sort of face wasn't checked against measurements. On others r²SCAN+rVV10 mostly bound small adsorbates too strongly, with mean errors of 23% for atoms, radicals and CO on bare metals, 31% for other molecules there and 41% on bare conducting compounds. Against the RPA on its own structures, on Cu, Ru, Mo and TiN, r²SCAN+rVV10 bound molecules more strongly by 0.42 eV on average (44%, in 38 cases), and atoms and radicals by 0.45 eV (12%, in 17). rev-vdW-DF2 did so by 21% and 13%. In 70 random cases, two searches that were at least as thorough as this one differed by over 0.05 eV in five (by up to 1.2 eV, or about 50%), and in a sixth only one of them found a minimum with the molecule whole. So a lower structure is missed in a few per cent or more. In 25 cases, 1.3 to 2 times the area moved the energy by 0.02 eV on average (1%), and 0.19 at most. On ten metallic faces two more held layers moved CO's and O's energies by 0.06 eV on average (2%), and by 0.13 at most. ", "adsorption_energy_eV": {"r²SCAN+rVV10": -1.9, "rev-vdW-DF2": -1.37, "vdW-DF2": -0.32}, "agreement": "The 3 functionals agree on the sign. They span 1.58 eV, or 83% of r²SCAN+rVV10's value.", "in_r²SCAN+rVV10": {"geometry": {"about": "A bond here is a distance within 0.4 Å of the sum of two covalent radii, or 0.3 Å with H.", "binding": "1 of its C is bonded to 1 O of the surface; 1 of its C is bonded to 1 Ir of the surface; 2 of its O are each bonded to 1 Ir of the surface. Within the slab 2 Ir–O bonds opened.", "bonds_to_the_surface": {"adsorbate C (which had bonds to 2 C and 1 O) to surface O (which had bonds to 3 Ir)": {"ang": [1.33], "bond_index_ICOBI": [1.14]}, "adsorbate C (which had bonds to 2 C and 1 H) to surface Ir (which had 1 O among its neighbours)": {"ang": [2.15], "bond_index_ICOBI": [0.53]}, "adsorbate O (which had bonds to 1 C) to surface Ir": {"ang": [2.14], "bond_index_ICOBI": [0.28]}, "adsorbate O (which had bonds to 1 C and 1 H) to surface Ir (which had 1 O among its neighbours)": {"ang": [2.17], "bond_index_ICOBI": [0.26]}}, "height_of_its_lowest_O_over_the_outermost_O_ang": 0.66, "its_most_changed_bonds_free_and_adsorbed_ang": {"C–C": [[1.363, 1.551], [1.428, 1.468], [1.518, 1.555], [1.541, 1.551]], "C–O": [[1.307, 1.491], [1.233, 1.242]], "O–H": [[1.011, 0.973]]}, "largest_move_in_the_slab_but_for_H_ang": {"O": 1.59}, "shortest_distance_to_its_periodic_images_ang": 5.12}, "parts_of_the_energy_eV": {"straining_the_slab": 2.32, "straining_the_adsorbate": 4.05, "between_its_periodic_images_without_the_slab": -0.02, "joining_the_two_in_those_shapes": -8.25}, "rVV10's_term_within_the_whole_eV": -0.85, "bader_charges_e": {"net_on_the_adsorbate's_atoms": 0.32, "at_its_closest_bonds_before_and_after": {"adsorbate C (which had bonds to 2 C and 1 O)": [0.7, 1.13], "surface O (which had bonds to 3 Ir)": [-0.83, -1.1], "adsorbate C (which had bonds to 2 C and 1 H)": [0.01, -0.12], "adsorbate O (which had bonds to 1 C)": [-1.15, -1.11]}}, "dipole_of_the_free_adsorbate_debye": 0.79, "work_function_clean_and_covered_eV": [5.76, 5.67], "d_band_centre_of_the_clean_site_from_the_fermi_level_eV": {"Ir": -2.51}, "other_relaxed_structures": [{"binding": "2 of its C are each bonded to 1 Ir of the surface; 1 of its O is bonded to 1 Ir of the surface.", "closest_bonds": ["adsorbate C (which had bonds to 2 C and 1 O) to surface Ir (which had 1 O among its neighbours), 2.11 Å", "adsorbate C (which had bonds to 2 C and 1 H) to surface Ir (which had 1 O among its neighbours), 2.15 Å"], "energy_from_the_same_zero_eV": -1.08}], "structure": {"about": "In Å, from the slab's nearest atom, with z along the outward normal.", "cell_ang": [[10.844, 0.0, 0.0], [-5.422, 9.391, 0.0], [0.0, 0.0, 29.0]], "adsorbate": ["O -3.99 -1.89 0.10", "C -3.59 -0.81 0.57", "C -2.43 -0.04 0.12", "C -1.05 -0.64 0.50", "O -1.11 -2.07 0.08", "C -0.83 -0.75 2.04", "F 0.34 -1.35 2.28", "F -1.79 -1.49 2.61", "F -0.82 0.45 2.60", "C -4.49 -0.19 1.67", "F -5.12 0.88 1.15", "F -5.40 -1.05 2.11", "F -3.77 0.25 2.71", "H -2.44 0.96 0.58", "H -0.27 -2.49 0.36"], "nearest_atoms_of_the_slab": ["O 0.00 0.00 0.00", "Ir -3.87 -2.21 -2.02", "Ir -2.55 0.14 -2.01", "Ir -1.16 -2.27 -2.08", "O -6.61 -0.69 -0.79", "Ir 0.17 0.13 -2.04", "Ir 1.53 -2.22 -2.10", "Ir 0.14 -4.57 -2.02", "Ir -5.25 0.18 -2.06", "Ir -1.18 2.47 -2.09", "Ir -3.91 2.44 -2.03", "Ir -6.62 -2.29 -2.02", "Ir -2.50 -4.59 -2.03", "O -3.91 -5.35 -0.77", "O 1.55 -5.35 -0.77", "Ir -5.30 -4.55 -2.01", "Ir -6.61 2.47 -2.09"]}}, "as_the_other_functionals_relaxed_it": {"rev-vdW-DF2": {"lattice_longer_by_percent": 0.6, "bond_from_its_C_to_O_ang": 1.33}, "vdW-DF2": {"lattice_longer_by_percent": 4.0, "bond_from_its_C_to_O_ang": 1.34}}, "orbital_levels_from_the_vacuum_eV": {"about": "An empty level within 1.2 eV of the vacuum is left out.", "r²SCAN+rVV10": {"free_adsorbate": {"highest_filled": -7.6, "lowest_empty": -3.84}}}, "runs_below": "They are those on the slab with its adsorbate, and any that ran out of memory. The references' had like inputs, and are left out with their warnings. The first steps were stopped after six on purpose, which the DFT code can call a failure.", "run_times": ["relaxations with a learned potential, and not DFT (83 atoms): 21 s on one shared H100.", "search for poses with the learned potential PET-MAD-S 1.6.0 and D3 (83 atoms): 1,851 s on 16 vCPUs (AMD EPYC).", "r²SCAN+rVV10 first steps from several poses in the DFT code, 3 runs (83 atoms): 210 to 2,788 s each on 8 vCPUs (AMD EPYC, Intel Xeon).", "r²SCAN+rVV10 relaxation, 4 runs (83 atoms): 151 to 1,171 s each on 8 vCPUs (AMD EPYC, Intel Xeon).", "r²SCAN+rVV10 single point, 2 runs (83 atoms): 464 to 872 s each on 8 vCPUs (AMD EPYC).", "rev-vdW-DF2 relaxation (83 atoms): 209 s on 8 vCPUs (Intel Xeon).", "rev-vdW-DF2 single point (83 atoms): 139 s on 8 vCPUs (AMD EPYC).", "vdW-DF2 relaxation (83 atoms): 243 s on 8 vCPUs (AMD EPYC).", "vdW-DF2 single point (83 atoms): 148 s on 16 vCPUs (Intel Xeon)."]}